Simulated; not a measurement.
{"formula": "FrAlSe2", "space_group": "C2/c", "property": "refractive index and optical absorption", "method": {"name": "r²SCAN+rVV10 by independent particles, moved to HSE06's gap, without excitons, local fields, phonons or spin–orbit coupling", "program": "dft", "known_error": "In our tests on 54 crystals with direct gaps over 1.2 eV, it missed the refractive index measured below the gap by 3% on average, while Abbe numbers were about a quarter too high, and absorption near the edge was often only half the measured."}, "notes": ["The onsets share the error of HSE06's gap. In our tests on 150 semiconductors to which it gave 1 to 4 eV, HSE06 missed the measured gap by 0.3 eV on average, and was up to about 1 eV too narrow in ionic ones.", "The remaining notes are on the crystal's structure and ground state.", "Nearly all the compounds of Fr from which the hull is built are copies of like elements' compounds, so a missing competing phase is likelier than usual.", "The gap in r²SCAN+rVV10 is typically 20 to 30% too narrow, by our tests."], "values": {"refractive_index_at_long_wavelengths": 2.04, "electronic_permittivity": 4.17, "refractive_index_at_589_nm": 2.11, "refractive_index_at_589_nm_by_polarisation": {"perpendicular to the bc plane": 2.08, "along b": 2.09, "along c": 2.17}, "birefringence_at_long_wavelengths": 0.075, "birefringence_at_589_nm": 0.083, "abbe_number": 21, "onset_of_direct_absorption_at_1_per_μm_eV": 4.2, "onset_above_band_gap_eV": 0.59, "onset_of_direct_absorption_at_10_per_μm_eV": 4.61, "direct_absorption_at_589_nm_per_μm": 0, "efficiency_of_an_ideal_solar_cell_0.5_μm_thick_by_direct_absorption_percent": 0.0}, "structure": {"cell": {"a": 7.717, "b": 12.805, "c": 6.061, "beta": 112.93}, "sites": [["Fr", "4e", 0, 0.1441, 0.25], ["Al", "4e", 0, 0.502, 0.25], ["Se", "8f", 0.1834, 0.3973, 0.0943]], "relaxed_in": "r²SCAN+rVV10", "starting_structure": "a guess, made by putting other elements into another crystal's structure, with its cell estimated from like compounds, by learned potentials and a fit to DFT's volumes"}, "ground_state": {"method": "r²SCAN+rVV10", "program": "dft", "energy_above_hull_meV_per_atom": 0, "magnetic_order": "none"}, "notes_on_the_results": {"notes": ["Every transition is moved up by 0.44 eV, which makes the least direct gap 3.63 eV, as in HSE06. The band gap in HSE06 is 3.61 eV, and without phonons nothing is absorbed between the two.", "The transition across r²SCAN+rVV10's least direct gap, at Γ, is forbidden or nearly so: its Kane energy 2|p|²/m is under 0.01 eV. The first transition at that point whose mean Kane energy is 1 eV or more lies 0.53 eV higher.", "Direct absorption that is under 1 per μm, but can still matter in a thick piece, begins at the least direct gap of 3.63 eV.", "Some polarisation reaches 1 per μm at 4.16 eV, and at 4.42 eV all of them do, a spread of 0.26 eV. The first polarisation lies at 7° from a and the last nearly perpendicular to the ab plane, 87° apart.", "Up to 11 eV, the mean ε₂, smoothed by 0.1 eV, has a peak of 8.0 at 6.6 eV."]}, "run_times": {"this_property": ["HSE06 single point with band energies (8 atoms, 3×3×3 k-mesh, bands at 8 k-points): 16 s on 16 vCPUs (Intel Xeon).", "r²SCAN+rVV10 single point with independent-particle optics, 2 runs (8 atoms, 60 k-points): 43 s (1 k-point for the optics, 20 empty bands) and 8.8 min (48 empty bands, k·p interpolation between the k-points) on 4 vCPUs (Intel Xeon).", "Together these used 42 vCPU-minutes."]}}